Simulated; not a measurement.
{"formula": "Li7TaO6", "space_group": "R3", "property": "electronic permittivity and Born charges", "method": {"name": "HSE06 perturbation theory, with the ions held, on the structure from r²SCAN", "program": "dft", "known_error": "In our tests of HSE06 on 19 crystals without moments, the electronic permittivity was typically 2% from the measured one, and at worst 35% too low."}, "notes": ["The indices and the reflectance, at normal incidence, hold well below the gap and above the vibrations, and the polarisability is by Clausius and Mossotti's relation. A single permittivity is a mean over directions, and the single index and the reflectance follow from the mean electronic permittivity. The principal indices are listed lowest first, and the birefringence is their spread.", "Tensors have x along a and y in the plane of a and b, and a Born tensor is that of the atom at its site's listed position, with a row for each direction of the field. An element's sites are numbered in the structure's order.", "The structure's stability wasn't tested in HSE06.", "The values leave out spin–orbit coupling.", "The remaining notes are on the crystal's structure and ground state.", "In a wide-gap oxide of Ti, V, Nb, Ta, Mo or W, the gap in r²SCAN is typically 0 to 15% below the measured edge of absorption, by our tests."], "values": {"electronic_permittivity": 3.13, "refractive_index": 1.77, "principal_refractive_indices": [1.756, 1.756, 1.793], "birefringence": 0.037, "reflectance_below_the_gap": 0.077, "electronic_polarisability_Å3_per_formula_unit": 12.7, "electronic_permittivity_tensor": [[3.08, 0, 0], [0, 3.08, 0], [0, 0, 3.22]], "born_charges_e": [{"site": "Li1", "mean": 1.05, "tensor": [[1.22, 0.01, 0], [-0.01, 1.22, 0], [0, 0, 0.71]]}, {"site": "Li2", "mean": 1.02, "tensor": [[0.86, -0.22, -0.15], [-0.22, 1.09, 0.04], [-0.03, 0.03, 1.13]]}, {"site": "Li3", "mean": 1.01, "tensor": [[0.85, 0.18, 0.08], [0.21, 1.06, -0.18], [0.06, -0.06, 1.13]]}, {"site": "Ta", "mean": 5.62, "tensor": [[5.49, 0.02, 0], [-0.02, 5.49, 0], [0, 0, 5.87]]}, {"site": "O1", "mean": -2.13, "tensor": [[-2.63, 0.18, 0.88], [0.12, -1.52, 0.04], [0.83, 0.02, -2.24]]}, {"site": "O2", "mean": -2.13, "tensor": [[-1.75, -0.43, -0.41], [-0.37, -2.42, -0.72], [-0.42, -0.71, -2.21]]}]}, "structure": {"cell": {"a": 5.516, "c": 14.576}, "sites": [["Li", "3a", 0, 0, 0], ["Li", "9b", 0.0061, 0.3893, 0.4619], ["Li", "9b", 0.0161, 0.729, 0.5641], ["Ta", "3a", 0, 0, 0.3476], ["O", "9b", 0.0487, 0.6766, 0.095], ["O", "9b", 0.0556, 0.3538, 0.9322]], "relaxed_in": "r²SCAN", "starting_structure": "a calculated one from the Materials Project"}, "ground_state": {"method": "r²SCAN", "program": "dft", "energy_above_hull_meV_per_atom": 35, "magnetic_order": "none"}, "run_times": {"this_property": ["HSE06 single point (14 atoms, 25 k-points): 10 s on 16 vCPUs (AMD EPYC).", "HSE06 DFPT permittivity and Born charges with their ground state (14 atoms, 25 k-points, 72-point k-mesh for the field's response in a reduced basis, 3×3×3 k-mesh for the exact exchange in that response): 18 min on 32 vCPUs (Intel Xeon).", "Together these used 9.8 vCPU-hours."]}}